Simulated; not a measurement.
{"formula": "V3GeC", "space_group": "Cmcm", "property": "vacancy", "of": {"defect": "V vacancy", "site": ["V", "8f", 0, 0.3702, 0.0484], "charge": 0}, "method": {"name": "r²SCAN supercell, relaxed in a fixed cell", "program": "dft", "known_error": "In 25 pure metals the vacancy's energy was 0.3 eV from the measured one on average and up to 1.1 eV off; no alloy or metallic compound was checked, and of magnetic compounds only two oxides, whose O vacancies were 0.3 and 0.9 eV too high."}, "notes": ["It is in a supercell of 80 atoms that repeats every 9.9 Å.", "In the compound the chemical potential of V is at most its element's, and wherever it is lower, the vacancy costs less by as much.", "An element's sites are numbered in the order in which the structure lists them."], "structure": {"cell": {"a": 3.058, "b": 9.949, "c": 7.819}, "sites": [["V", "4c", 0, 0.0413, 0.25], ["V", "8f", 0, 0.3702, 0.0484], ["Ge", "4c", 0, 0.7438, 0.25], ["C", "4a", 0, 0, 0]], "relaxed_in": "r²SCAN", "starting_structure": "a calculated one from the Materials Project"}, "values": {"formation_energy_with_its_atom_put_in_its_element_eV": 2.7, "the_same_with_no_atom_moved_eV": 3.17, "element_as": "bcc V (space group Im-3m)", "change_of_net_moment_muB": 0.0}, "ground_state": {"method": "r²SCAN", "program": "dft", "energy_above_hull_meV_per_atom": 0, "magnetic_order": "none"}, "notes_on_the_results": {"notes": ["Of the sites that DFT relaxed, the cheapest is V2.", "Relaxing moves the nearest atoms: 2 C by 0.02 Å outwards.", "A learned potential (PET-OMat) gave DFT its first guesses, and found no other low minimum by pushing the atoms around this vacancy. Also relaxed: V1, at the same energy (its largest move is Ge's 0.15 Å)."]}, "run_times": {"this_property": ["The learned potential PET-OMat, relaxations of a supercell with a vacancy (79 atoms, 2 defect positions): 47 s on 16 vCPUs (AMD EPYC).", "r²SCAN relaxation in a fixed cell, 3 runs (3×3×3 k-mesh, 5 steps): from 1.9 min (80 atoms) to 2.0 min (79 atoms) on 16 vCPUs (Intel Xeon), summing to 5.7 min.", "r²SCAN single point, 8 runs (79 atoms): from 57 s (3×3×3 k-mesh) to 6.2 min (150 k-points) on 16 vCPUs, summing to 22 min.", "r²SCAN single point (10 atoms, 1,200 k-points): 4 s on one H100 GPU.", "r²SCAN single point (10 atoms, 216 k-points): 31 s on 4 vCPUs (Intel Xeon Platinum 8488C).", "Together these used 7.6 vCPU-hours and 4 s of an H100.", "Its runs, timed or not, include those on the perfect crystal, but not any shared ones behind its element's energy."]}}